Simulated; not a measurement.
{"series": "Monolayers of SnS's type, with Si and X above, Sn and Se below", "what_changes": "the element X", "about": "These values are gathered from the members' own records, and the series may have further members that aren't given here. A pair of members is compared in the methods that have both. The methods disagree on it if two put it in opposite orders, each by more than any stated margin, and it's otherwise too close to tell if one is within that margin. Signs are counted likewise. A percentage is null where the mean size is within the margin. Agreement between methods doesn't show that they're right.", "quantities": [{"quantity": "the size of the polarisation along x, in pC/m", "methods_and_checks": ["Plane-wave PAW DFT in VASP, for free-standing layers with static nuclei, each in its method's own structure. Any values in HSE06 or the RPA are instead single points on the r²SCAN+rVV10 structures. Each layer's type of structure is assumed, and it may never have been made in that form. The layer has two puckered planes, in a rectangular cell of 4 atoms. Its polar shift is the metals' along x (armchair), against the chalcogens that they face across the layer. The barrier is the top of the path over the polar form, with that form's lattice held. A free lattice could instead turn its polar axis by way of the form with the shift along the diagonal, which lies far lower. Polarisations, energies and gaps weren't checked against measurements. r²SCAN+rVV10's polar displacements are 21% off those measured in bulk crystals."], "members": [{"member": "SnSiSSe (Si and S above, Sn and Se below)", "note": "In r²SCAN+rVV10, r²SCAN, PBEsol and LDA another form lies lower. Its own record lists a doubt.", "r²SCAN+rVV10": 530.0, "r²SCAN": 540.0, "PBEsol": 477.0, "LDA": 459.0, "HSE06": 529.0}, {"member": "SnSiSeTe (Si and Te above, Sn and Se below)", "note": "In r²SCAN+rVV10, r²SCAN, PBEsol and LDA another form lies lower. In PBEsol and LDA its energies are single points with 20×20 k-points, which is finer than in most cases. Its own record lists a doubt.", "r²SCAN+rVV10": 391.0, "r²SCAN": 427.0, "PBEsol": 246.0, "LDA": 242.0, "HSE06": 386.0}, {"member": "SnSiSe₂ (Si and Se above, Sn and Se below)", "note": "In r²SCAN+rVV10, r²SCAN, PBEsol and LDA another form lies lower. In LDA its energies are single points with 20×20 k-points, which is finer than in most cases. Its own record lists a doubt.", "r²SCAN+rVV10": 495.0, "r²SCAN": 509.0, "PBEsol": 328.0, "LDA": 323.0, "HSE06": 492.0}], "agreement": {"margin": 2.0, "all methods": {"on_each_member's_sign": {"agree": 3, "disagree": 0}, "on_each_pair's_order": {"agree": 3, "disagree": 0}}, "r²SCAN against r²SCAN+rVV10": {"on_each_member's_sign": {"agree": 3, "disagree": 0}, "on_each_pair's_order": {"agree": 3, "disagree": 0}, "mean_difference": 20.0, "mean_absolute_difference_as_percent_of_the_mean_size": 4.2, "mean_absolute_difference_in_changes_between_members_as_percent_of_their_mean_size": 18.7}, "PBEsol against r²SCAN+rVV10": {"on_each_member's_sign": {"agree": 3, "disagree": 0}, "on_each_pair's_order": {"agree": 3, "disagree": 0}, "mean_difference": -122.0, "mean_absolute_difference_as_percent_of_the_mean_size": 25.8, "mean_absolute_difference_in_changes_between_members_as_percent_of_their_mean_size": 82.0}, "LDA against r²SCAN+rVV10": {"on_each_member's_sign": {"agree": 3, "disagree": 0}, "on_each_pair's_order": {"agree": 3, "disagree": 0}, "mean_difference": -131.0, "mean_absolute_difference_as_percent_of_the_mean_size": 27.7, "mean_absolute_difference_in_changes_between_members_as_percent_of_their_mean_size": 72.7}, "HSE06 against r²SCAN+rVV10": {"on_each_member's_sign": {"agree": 3, "disagree": 0}, "on_each_pair's_order": {"agree": 3, "disagree": 0}, "mean_difference": -3.0, "mean_absolute_difference_as_percent_of_the_mean_size": 0.6, "mean_absolute_difference_in_changes_between_members_as_percent_of_their_mean_size": 2.9}}}, {"quantity": "the barrier to uniform reversal with the lattice held, in meV per cell", "methods_and_checks": ["Plane-wave PAW DFT in VASP, for free-standing layers with static nuclei, each in its method's own structure. Any values in HSE06 or the RPA are instead single points on the r²SCAN+rVV10 structures. Each layer's type of structure is assumed, and it may never have been made in that form. The layer has two puckered planes, in a rectangular cell of 4 atoms. Its polar shift is the metals' along x (armchair), against the chalcogens that they face across the layer. The barrier is the top of the path over the polar form, with that form's lattice held. A free lattice could instead turn its polar axis by way of the form with the shift along the diagonal, which lies far lower. Polarisations, energies and gaps weren't checked against measurements. r²SCAN+rVV10's polar displacements are 21% off those measured in bulk crystals."], "members": [{"member": "SnSiSSe (Si and S above, Sn and Se below)", "note": "In r²SCAN+rVV10, r²SCAN, PBEsol and LDA another form lies lower. Its own record lists a doubt.", "r²SCAN+rVV10": 911.43, "r²SCAN": 1001.85, "PBEsol": 543.18, "LDA": 459.53, "HSE06": 940.33}, {"member": "SnSiSeTe (Si and Te above, Sn and Se below)", "note": "In r²SCAN+rVV10, r²SCAN, PBEsol and LDA another form lies lower. In PBEsol and LDA its energies are single points with 20×20 k-points, which is finer than in most cases. Its own record lists a doubt.", "r²SCAN+rVV10": 128.49, "r²SCAN": 228.89, "PBEsol": 8.78, "LDA": 6.89, "HSE06": 137.74}, {"member": "SnSiSe₂ (Si and Se above, Sn and Se below)", "note": "In r²SCAN+rVV10, r²SCAN, PBEsol and LDA another form lies lower. In LDA its energies are single points with 20×20 k-points, which is finer than in most cases. Its own record lists a doubt.", "r²SCAN+rVV10": 620.1, "r²SCAN": 725.51, "PBEsol": 104.17, "LDA": 87.44, "HSE06": 633.97}], "agreement": {"margin": 0.5, "all methods": {"on_each_member's_sign": {"agree": 3, "disagree": 0}, "on_each_pair's_order": {"agree": 3, "disagree": 0}}, "r²SCAN against r²SCAN+rVV10": {"on_each_member's_sign": {"agree": 3, "disagree": 0}, "on_each_pair's_order": {"agree": 3, "disagree": 0}, "mean_difference": 98.7, "mean_absolute_difference_as_percent_of_the_mean_size": 17.8, "mean_absolute_difference_in_changes_between_members_as_percent_of_their_mean_size": 1.9}, "PBEsol against r²SCAN+rVV10": {"on_each_member's_sign": {"agree": 3, "disagree": 0}, "on_each_pair's_order": {"agree": 3, "disagree": 0}, "mean_difference": -335.0, "mean_absolute_difference_as_percent_of_the_mean_size": 60.5, "mean_absolute_difference_in_changes_between_members_as_percent_of_their_mean_size": 50.6}, "LDA against r²SCAN+rVV10": {"on_each_member's_sign": {"agree": 3, "disagree": 0}, "on_each_pair's_order": {"agree": 3, "disagree": 0}, "mean_difference": -369.0, "mean_absolute_difference_as_percent_of_the_mean_size": 66.6, "mean_absolute_difference_in_changes_between_members_as_percent_of_their_mean_size": 52.5}, "HSE06 against r²SCAN+rVV10": {"on_each_member's_sign": {"agree": 3, "disagree": 0}, "on_each_pair's_order": {"agree": 3, "disagree": 0}, "mean_difference": 17.3, "mean_absolute_difference_as_percent_of_the_mean_size": 3.1, "mean_absolute_difference_in_changes_between_members_as_percent_of_their_mean_size": 2.5}}}, {"quantity": "the energy with no polar shift over the polar form's, on that form's lattice, in meV per cell", "methods_and_checks": ["Plane-wave PAW DFT in VASP, for free-standing layers with static nuclei, each in its method's own structure. Any values in HSE06 or the RPA are instead single points on the r²SCAN+rVV10 structures. Each layer's type of structure is assumed, and it may never have been made in that form. The layer has two puckered planes, in a rectangular cell of 4 atoms. Its polar shift is the metals' along x (armchair), against the chalcogens that they face across the layer. The barrier is the top of the path over the polar form, with that form's lattice held. A free lattice could instead turn its polar axis by way of the form with the shift along the diagonal, which lies far lower. Polarisations, energies and gaps weren't checked against measurements. r²SCAN+rVV10's polar displacements are 21% off those measured in bulk crystals."], "members": [{"member": "SnSiSSe (Si and S above, Sn and Se below)", "note": "In r²SCAN+rVV10, r²SCAN, PBEsol and LDA another form lies lower. Its own record lists a doubt.", "r²SCAN+rVV10": 1104.74, "r²SCAN": 1250.43, "PBEsol": 645.6, "LDA": 532.84, "HSE06": 1131.37}, {"member": "SnSiSeTe (Si and Te above, Sn and Se below)", "note": "In r²SCAN+rVV10, r²SCAN, PBEsol and LDA another form lies lower. In PBEsol and LDA its energies are single points with 20×20 k-points, which is finer than in most cases. Its own record lists a doubt.", "r²SCAN+rVV10": 150.01, "r²SCAN": 258.56, "PBEsol": 15.51, "LDA": 12.21, "HSE06": 170.77}, {"member": "SnSiSe₂ (Si and Se above, Sn and Se below)", "note": "In r²SCAN+rVV10, r²SCAN, PBEsol and LDA another form lies lower. In LDA its energies are single points with 20×20 k-points, which is finer than in most cases. Its own record lists a doubt.", "r²SCAN+rVV10": 711.9, "r²SCAN": 871.91, "PBEsol": 147.55, "LDA": 124.12, "HSE06": 735.69}], "agreement": {"margin": 0.5, "all methods": {"on_each_member's_sign": {"agree": 3, "disagree": 0}, "on_each_pair's_order": {"agree": 3, "disagree": 0}}, "r²SCAN against r²SCAN+rVV10": {"on_each_member's_sign": {"agree": 3, "disagree": 0}, "on_each_pair's_order": {"agree": 3, "disagree": 0}, "mean_difference": 138.0, "mean_absolute_difference_as_percent_of_the_mean_size": 21.1, "mean_absolute_difference_in_changes_between_members_as_percent_of_their_mean_size": 5.4}, "PBEsol against r²SCAN+rVV10": {"on_each_member's_sign": {"agree": 3, "disagree": 0}, "on_each_pair's_order": {"agree": 3, "disagree": 0}, "mean_difference": -386.0, "mean_absolute_difference_as_percent_of_the_mean_size": 58.9, "mean_absolute_difference_in_changes_between_members_as_percent_of_their_mean_size": 45.0}, "LDA against r²SCAN+rVV10": {"on_each_member's_sign": {"agree": 3, "disagree": 0}, "on_each_pair's_order": {"agree": 3, "disagree": 0}, "mean_difference": -432.0, "mean_absolute_difference_as_percent_of_the_mean_size": 66.0, "mean_absolute_difference_in_changes_between_members_as_percent_of_their_mean_size": 47.1}, "HSE06 against r²SCAN+rVV10": {"on_each_member's_sign": {"agree": 3, "disagree": 0}, "on_each_pair's_order": {"agree": 3, "disagree": 0}, "mean_difference": 23.7, "mean_absolute_difference_as_percent_of_the_mean_size": 3.6, "mean_absolute_difference_in_changes_between_members_as_percent_of_their_mean_size": 0.6}}}, {"quantity": "the polar shift along x, in Å", "methods_and_checks": ["Plane-wave PAW DFT in VASP, for free-standing layers with static nuclei, each in its method's own structure. Any values in HSE06 or the RPA are instead single points on the r²SCAN+rVV10 structures. Each layer's type of structure is assumed, and it may never have been made in that form. The layer has two puckered planes, in a rectangular cell of 4 atoms. Its polar shift is the metals' along x (armchair), against the chalcogens that they face across the layer. The barrier is the top of the path over the polar form, with that form's lattice held. A free lattice could instead turn its polar axis by way of the form with the shift along the diagonal, which lies far lower. Polarisations, energies and gaps weren't checked against measurements. r²SCAN+rVV10's polar displacements are 21% off those measured in bulk crystals."], "members": [{"member": "SnSiSSe (Si and S above, Sn and Se below)", "note": "In r²SCAN+rVV10, r²SCAN, PBEsol and LDA another form lies lower. Its own record lists a doubt.", "r²SCAN+rVV10": 0.745, "r²SCAN": 0.802, "PBEsol": 0.587, "LDA": 0.536}, {"member": "SnSiSeTe (Si and Te above, Sn and Se below)", "note": "In r²SCAN+rVV10, r²SCAN, PBEsol and LDA another form lies lower. In PBEsol and LDA its energies are single points with 20×20 k-points, which is finer than in most cases. Its own record lists a doubt.", "r²SCAN+rVV10": 0.386, "r²SCAN": 0.468, "PBEsol": 0.193, "LDA": 0.181}, {"member": "SnSiSe₂ (Si and Se above, Sn and Se below)", "note": "In r²SCAN+rVV10, r²SCAN, PBEsol and LDA another form lies lower. In LDA its energies are single points with 20×20 k-points, which is finer than in most cases. Its own record lists a doubt.", "r²SCAN+rVV10": 0.638, "r²SCAN": 0.702, "PBEsol": 0.34, "LDA": 0.32}], "agreement": {"margin": 0.01, "all methods": {"on_each_member's_sign": {"agree": 3, "disagree": 0}, "on_each_pair's_order": {"agree": 3, "disagree": 0}}, "r²SCAN against r²SCAN+rVV10": {"on_each_member's_sign": {"agree": 3, "disagree": 0}, "on_each_pair's_order": {"agree": 3, "disagree": 0}, "mean_difference": 0.0677, "mean_absolute_difference_as_percent_of_the_mean_size": 11.5, "mean_absolute_difference_in_changes_between_members_as_percent_of_their_mean_size": 7.0}, "PBEsol against r²SCAN+rVV10": {"on_each_member's_sign": {"agree": 3, "disagree": 0}, "on_each_pair's_order": {"agree": 3, "disagree": 0}, "mean_difference": -0.216, "mean_absolute_difference_as_percent_of_the_mean_size": 36.7, "mean_absolute_difference_in_changes_between_members_as_percent_of_their_mean_size": 39.0}, "LDA against r²SCAN+rVV10": {"on_each_member's_sign": {"agree": 3, "disagree": 0}, "on_each_pair's_order": {"agree": 3, "disagree": 0}, "mean_difference": -0.244, "mean_absolute_difference_as_percent_of_the_mean_size": 41.4, "mean_absolute_difference_in_changes_between_members_as_percent_of_their_mean_size": 31.5}}}, {"quantity": "the gap, in eV", "methods_and_checks": ["Plane-wave PAW DFT in VASP, for free-standing layers with static nuclei, each in its method's own structure. Any values in HSE06 or the RPA are instead single points on the r²SCAN+rVV10 structures. Each layer's type of structure is assumed, and it may never have been made in that form. The layer has two puckered planes, in a rectangular cell of 4 atoms. Its polar shift is the metals' along x (armchair), against the chalcogens that they face across the layer. The barrier is the top of the path over the polar form, with that form's lattice held. A free lattice could instead turn its polar axis by way of the form with the shift along the diagonal, which lies far lower. Polarisations, energies and gaps weren't checked against measurements. r²SCAN+rVV10's polar displacements are 21% off those measured in bulk crystals."], "members": [{"member": "SnSiSSe (Si and S above, Sn and Se below)", "note": "In r²SCAN+rVV10, r²SCAN, PBEsol and LDA another form lies lower. Its own record lists a doubt.", "r²SCAN+rVV10": 0.926, "r²SCAN": 0.988, "PBEsol": 0.584, "PBEsol with spin–orbit coupling": 0.572, "LDA": 0.546, "HSE06": 1.254}, {"member": "SnSiSeTe (Si and Te above, Sn and Se below)", "note": "In r²SCAN+rVV10, r²SCAN, PBEsol and LDA another form lies lower. In PBEsol and LDA its energies are single points with 20×20 k-points, which is finer than in most cases. Its own record lists a doubt.", "r²SCAN+rVV10": 0.583, "r²SCAN": 0.679, "PBEsol": 0.311, "PBEsol with spin–orbit coupling": 0.234, "LDA": 0.268, "HSE06": 0.795}, {"member": "SnSiSe₂ (Si and Se above, Sn and Se below)", "note": "In r²SCAN+rVV10, r²SCAN, PBEsol and LDA another form lies lower. In LDA its energies are single points with 20×20 k-points, which is finer than in most cases. Its own record lists a doubt.", "r²SCAN+rVV10": 1.058, "r²SCAN": 1.193, "PBEsol": 0.524, "PBEsol with spin–orbit coupling": 0.472, "LDA": 0.503, "HSE06": 1.351}], "agreement": {"margin": 0.02, "all methods": {"on_each_member's_sign": {"agree": 3, "disagree": 0}, "on_each_pair's_order": {"agree": 2, "disagree": 1}}, "r²SCAN against r²SCAN+rVV10": {"on_each_member's_sign": {"agree": 3, "disagree": 0}, "on_each_pair's_order": {"agree": 3, "disagree": 0}, "mean_difference": 0.0977, "mean_absolute_difference_as_percent_of_the_mean_size": 11.4, "mean_absolute_difference_in_changes_between_members_as_percent_of_their_mean_size": 15.4}, "PBEsol against r²SCAN+rVV10": {"on_each_member's_sign": {"agree": 3, "disagree": 0}, "on_each_pair's_order": {"agree": 2, "disagree": 1}, "mean_difference": -0.383, "mean_absolute_difference_as_percent_of_the_mean_size": 44.7, "mean_absolute_difference_in_changes_between_members_as_percent_of_their_mean_size": 55.2}, "PBEsol with spin–orbit coupling against r²SCAN+rVV10": {"on_each_member's_sign": {"agree": 3, "disagree": 0}, "on_each_pair's_order": {"agree": 2, "disagree": 1}, "mean_difference": -0.43, "mean_absolute_difference_as_percent_of_the_mean_size": 50.2, "mean_absolute_difference_in_changes_between_members_as_percent_of_their_mean_size": 49.9}, "LDA against r²SCAN+rVV10": {"on_each_member's_sign": {"agree": 3, "disagree": 0}, "on_each_pair's_order": {"agree": 2, "disagree": 1}, "mean_difference": -0.417, "mean_absolute_difference_as_percent_of_the_mean_size": 48.7, "mean_absolute_difference_in_changes_between_members_as_percent_of_their_mean_size": 50.5}, "HSE06 against r²SCAN+rVV10": {"on_each_member's_sign": {"agree": 3, "disagree": 0}, "on_each_pair's_order": {"agree": 3, "disagree": 0}, "mean_difference": 0.278, "mean_absolute_difference_as_percent_of_the_mean_size": 32.5, "mean_absolute_difference_in_changes_between_members_as_percent_of_their_mean_size": 24.4}}}]}